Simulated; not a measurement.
{"formula": "Ni6Sn2Si", "space_group": "P-62m", "property": "optical response and colour of a metal", "method": {"name": "r²SCAN", "program": "dft", "known_error": "In our tests on 21 metals, its reflectance near 633 nm missed the measured one by 4 percentage points in the median, but by 19 to 28 in copper, TiN and AuAl₂, and in an earlier test by 38 in VN."}, "notes": ["The spectrum is that of independent particles, without local fields or spin–orbit coupling. The free electrons' damping isn't calculated, but taken as 0.1 eV. The transitions between bands are smeared by 0.1 eV, and their lifetimes, which would smooth peaks and dips, are left out.", "A reflectance is a flat surface's at normal incidence, and the colour is that of its mirror reflection in daylight. They and ε are means over polarisations. The film is free-standing and has that mean ε, and the sunlight is AM1.5G. The sphere is far smaller than the wavelength, and a value for a range is a mean over photon energy.", "The lowest plasmon is taken as the first energy at which ε₁ rises through zero with an ε₂ under 2, or under 5 if that zero is sharp. The strongest peak of energy loss can lie far higher. Over 8 eV ε₁ often grazes zero, so the plasmon can be many eV wide, and another zero could have counted. Its energy hasn't been tested against measurement."], "structure": {"cell": {"a": 6.484, "c": 3.251}, "sites": [["Ni", "3f", 0.2393, 0, 0], ["Ni", "3g", 0.6389, 0, 0.5], ["Sn", "2c", "1/3", "2/3", 0], ["Si", "1b", 0, 0, 0.5]], "relaxed_in": "r²SCAN", "starting_structure": "a calculated one from the Open Quantum Materials Database"}, "values": {"unscreened_plasma_energy_of_free_electrons_eV": 3.36, "least_unscreened_plasma_energy_over_polarisations_eV": 3.12, "polarisation_of_plasmon_and_onset": "along c", "lowest_plasmon_eV": 16.65, "interband_onset_eV": null, "reflectance_percent": {"450 nm": 49, "550 nm": 56, "633 nm": 60, "650 nm": 61}, "permittivity_at_633_nm": {"ε1": -4.5, "ε2": 23}, "interband_ε2": {"0.5 eV": 32, "0.75 eV": 27, "1 eV": 26, "1.25 eV": 33, "1.5 eV": 37, "2 eV": 22, "3 eV": 11, "5 eV": 13}, "plasmonic_quality_−ε1/ε2_at_633_nm": 0.19, "colour_CIELAB": {"L*": 80, "a*": 0, "b*": 7, "C*": 7}, "sunlight_absorbed_by_an_opaque_piece_percent": 43, "daylight_through_a_10_nm_film_percent": 23, "width_of_hyperbolic_range_eV": 0.0, "absorption_of_a_small_sphere_in_water_um2_per_um3": {"400 to 700 nm": 17, "700 to 1350 nm": 3.6}, "mean_interband_ε2_from_800_to_2500_nm": 31}, "ground_state": {"method": "r²SCAN", "program": "dft", "energy_above_hull_meV_per_atom": 86, "magnetic_order": "none"}, "notes_on_the_results": {"notes": ["The free electrons' plasma energy is 3.36 eV (3.1 across c and 3.8 along c). The plasmon is given for light polarised along c, where the crystal conducts best. That polarisation's ε₁ first rises through zero at 0.77 eV, but with an ε₂ of 19 that is too damped to count as a plasmon. The lowest zero that is sharp, or has little loss, is the plasmon at 16.65 eV.", "Up to 8 eV, the mean ε₂ of the transitions between bands has local peaks of 38 at 1.4 eV and 13 at 5.0 eV. For light polarised along c, the ε₂ of the transitions between bands is already over 1 at 0.3 eV, the lowest energy that is looked at, so no onset is given. A clear window, in which it stays under 1 just above the plasmon, is looked for only where the plasmon lies under 5 eV.", "At 633 nm, depending on the polarisation, it reflects 62% across c and 55% along c, a contrast of 7 points.", "The absorption of a small sphere of it in water has no strong, clear peak between 0.5 and 5 eV, but rises to 43 μm² per μm³ by 5 eV. The sphere's plasmon needs ε₁ near −3.5 and a small ε₂.", "From 4.66 eV to 5.04 eV, ε₁ is negative for one polarisation and positive for another, and that is the widest of several such stretches. But to count as hyperbolic it has to be larger in size than ε₂ in both, and no such range is 0.05 eV wide. Within that stretch it comes nearest at 4.96 eV, where ε is −2.3 + 11i across c and 3.3 + 16i along c."]}, "run_times": {"this_property": ["r²SCAN single point with independent-particle optics (9 atoms, 637 k-points, 140 bands, k·p interpolation between the k-points): 2.9 min on 4 vCPUs (Intel Xeon)."]}}